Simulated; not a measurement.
{"formula": "Ti6FeZn5", "space_group": "Immm", "property": "electric field gradients and quadrupole couplings", "method": {"name": "r²SCAN", "program": "dft", "known_error": "In our tests on 74 crystals, none a known magnet or with a U, 83 quadrupole couplings lay typically 10% from the measured ones, but small ones can be far off, and in four salts with nearly degenerate d orbitals Fe's Mössbauer splittings were mostly 1.6 to 3 times too large."}, "notes": ["The gradients are for atoms at rest. Vzz is the tensor's principal value of largest size. A coupling is the size of eQVzz/h, for the isotope's tabulated quadrupole moment Q (Stone, IAEA, INDC(NDS)-0833, 2021). A site's number counts its element's sites in the structure's order.", "The remaining notes are on the crystal's structure and ground state.", "r²SCAN puts the magnetic metals Cr, Fe and Co too low in energy beside many of their compounds, so one that has been made can seem unstable, most of all where that element is among its competing phases.", "r²SCAN can give a metal moments that are too large, or that the real one lacks, and can choose the wrong order."], "caution": "Some of these results are doubtful; see the notes after them.", "values": {"sites": {"Ti1": {"Vzz_1e21_V_per_m2": -2.28, "asymmetry": 0.19, "isotope": "49Ti", "quadrupole_coupling_size_MHz": 13.6, "highest_NQR_line_MHz": 2.9}, "Ti2": {"Vzz_1e21_V_per_m2": -1.38, "asymmetry": 0.52, "isotope": "49Ti", "quadrupole_coupling_size_MHz": 8.25, "highest_NQR_line_MHz": 1.72}, "Fe": {"Vzz_1e21_V_per_m2": -0.61, "asymmetry": 0.45}, "Zn1": {"Vzz_1e21_V_per_m2": 0.78, "asymmetry": 0.74, "Vzz_axis": "along a", "isotope": "67Zn", "quadrupole_coupling_size_MHz": 2.3, "highest_NQR_line_MHz": 0.634}, "Zn2": {"Vzz_1e21_V_per_m2": -0.57, "asymmetry": 0.13, "Vzz_axis": "along a", "isotope": "67Zn", "quadrupole_coupling_size_MHz": 1.68, "highest_NQR_line_MHz": 0.503}, "Zn3": {"Vzz_1e21_V_per_m2": 0.31, "asymmetry": 0.2, "Vzz_axis": "along a", "isotope": "67Zn", "quadrupole_coupling_size_MHz": 0.904, "highest_NQR_line_MHz": 0.269}}}, "structure": {"cell": {"a": 4.404, "b": 6.24, "c": 13.14}, "sites": [["Ti", "4g", 0, 0.2365, 0], ["Ti", "8l", 0, 0.2587, 0.3396], ["Fe", "2b", 0, 0.5, 0.5], ["Zn", "2c", 0.5, 0.5, 0], ["Zn", "4i", 0, 0, 0.1742], ["Zn", "4j", 0.5, 0, 0.3323]], "relaxed_in": "r²SCAN", "starting_structure": "a calculated one from the Alexandria database"}, "ground_state": {"method": "r²SCAN", "program": "dft", "energy_above_hull_meV_per_atom": 42, "magnetic_order": "antiferromagnetic"}, "notes_on_the_results": {"notes": ["At Ti1, Ti2 and Fe, a coarser mesh of k-points may change the gradient by up to a quarter, or by 0.04 × 10²¹ V/m² where it is small.", "The gradients are those of the magnetic state, whose order, uneven filling of the orbitals or slight distortion can give a site a gradient or an asymmetry that the structure's symmetry forbids. Where it makes a site's atoms differ, the largest is given. Vzz runs from −1.38 to −1.17 at Ti2. An NQR line leaves out the hyperfine field of that order, which would split it.", "The remaining notes are on the crystal's structure and ground state.", "In its magnetic order, a distortion shifts atoms by up to 0.03 Å, which is averaged out in the structure that is given."]}, "run_times": {"this_property": ["r²SCAN single point with electric field gradients, 2 runs (24 atoms, spin-polarised): 2.1 min (288 k-points) and 3.8 min (600 k-points) on 16 vCPUs (AMD EPYC)."]}}